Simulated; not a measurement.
{"formula": "PbNi(SeO3)2", "space_group": "Cmc2_1", "property": "phonon spectrum", "method": {"name": "harmonic phonons by finite displacements in r²SCAN+U", "program": "The DFT code for the forces and phonopy 4.13 for the dynamical matrices, with our own scripts for the force constants, their interpolation and the sums", "known_error": "In our tests of r²SCAN on magnetic insulators, mostly with a U, the highest optical frequency at Γ, without any longitudinal shift, was typically 1% from the measured one and at worst 35% (17 crystals), and the entropy, which lacks the spins' part, up to 22% too low (4). Those tests had phonopy's usual interpolation, and not this one, which hasn't been tested against measurement. It's least sure for the softest sound waves, which it can make too stiff or too soft, and so for the displacements, above all in layers, chains or molecules."}, "notes": ["The force constants are from frozen waves at 8 distinct wavevectors, on a superlattice that is at least 10 Å across.", "Its magnetic state has less symmetry than its space group, as has any distortion that comes with it, which can split modes, and where it makes two kinds of one named point, the softer is listed.", "The LO–TO splitting is from Born charges and ε∞ found by perturbation theory with PBEsol+U, on the crystal as relaxed in PBEsol+U, with a U of 6.2 eV on Ni, so the longitudinal modes and the highest frequency are less sure than the rest.", "The optical frequencies at Γ are without the shift of the longitudinal modes.", "The sums over the modes are given whether or not the crystal survives to each temperature, and leave out anharmonicity, thermal expansion and the spins' part.", "An instability between the calculated wavevectors could be missed, as could a weak one to a uniform strain.", "The Debye temperature is that of a Debye spectrum with the same mean frequency, and can lie far from the usual one, which rests on the sound waves.", "Wavevectors q are in the reciprocal axes of the conventional cell. After ≡ comes the shortest equivalent one.", "The vibrations are calculated without spin–orbit coupling, which can shift them with such heavy atoms.", "The remaining notes are on the crystal's structure and ground state.", "A real form can lie above another if it is made at high pressure or temperature. DFT can also misrank two forms, as r²SCAN puts rutile above anatase, and hcp Co above bcc.", "In our tests on oxides of divalent Mn or Ni, the gap in r²SCAN with a U was mostly too narrow, by up to 1.8 eV.", "With spin–orbit coupling a gap in r²SCAN+U is usually too narrow, so it needn't be nearer the real one than the gap without.", "r²SCAN+U can choose the wrong magnetic order, or give one to a crystal that really has none."], "caution": "The crystal's structure or ground state is in some doubt; see the notes after the results.", "values": {"has_imaginary_modes": false, "highest_frequency_cm-1": 820, "optical_frequencies_at_gamma_cm-1": [32, 36, 47, 58, 60, 77, 87, 95, 105, 106, 108, 114, 123, 135, 139, 153, 157, 158, 162, 194, 195, 205, 208, 208, 211, 229, 232, 252, 259, 266, 270, 311, 322, 329, 331, 359, 361, 382, 392, 416, 418, 448, 484, 542, 565, 654, 655, 670, 671, 700, 700, 700, 723, 802, 805, 810, 818], "highest_longitudinal_frequency_at_gamma_cm-1": 820, "frequencies_at_zone_boundary_cm-1": {"q = (0, 0, 1/2)": [22, 22, 24, 24, 50, 50, 52, 52, 74, 74, 109, 109, 116, 116, 126, 126, 135, 135, 155, 155, 159, 159, 194, 194, 208, 208, 209, 209, 231, 231, 258, 258, 271, 271, 317, 317, 330, 330, 359, 359, 388, 388, 418, 418, 482, 482, 565, 565, 654, 654, 670, 670, 700, 700, 718, 718, 808, 808, 818, 818], "q = (1, 0, 0) ≡ (0, 1, 0)": [38, 38, 55, 59, 68, 71, 81, 87, 91, 91, 115, 118, 125, 132, 134, 136, 137, 141, 152, 163, 183, 186, 187, 193, 196, 203, 208, 215, 220, 228, 240, 265, 315, 317, 318, 320, 340, 342, 359, 364, 376, 376, 430, 445, 451, 469, 520, 524, 656, 657, 671, 672, 725, 754, 765, 774, 795, 799, 802, 815], "q = (1, 0, 1/2) ≡ (0, 1, 1/2)": [38, 38, 61, 61, 64, 64, 85, 85, 91, 91, 116, 116, 130, 130, 133, 133, 140, 140, 157, 157, 187, 187, 191, 191, 195, 195, 213, 213, 224, 224, 252, 252, 316, 316, 318, 318, 340, 340, 362, 362, 376, 376, 435, 435, 463, 463, 522, 522, 656, 656, 672, 672, 740, 740, 770, 770, 793, 793, 811, 811], "q = (1/2, 1/2, 1/2)": [47, 47, 56, 56, 67, 67, 86, 86, 96, 96, 111, 111, 125, 125, 133, 133, 147, 147, 165, 165, 183, 183, 200, 200, 205, 205, 222, 222, 233, 233, 251, 251, 273, 273, 317, 317, 340, 340, 376, 376, 390, 390, 431, 431, 456, 456, 526, 526, 677, 677, 696, 696, 716, 716, 758, 758, 794, 794, 807, 807], "q = (1/2, 1/2, 0)": [49, 50, 54, 54, 66, 66, 85, 86, 95, 99, 104, 113, 121, 123, 132, 138, 148, 150, 166, 166, 181, 184, 197, 200, 205, 206, 220, 223, 231, 234, 248, 255, 271, 272, 315, 319, 338, 343, 374, 378, 385, 396, 429, 434, 456, 456, 526, 527, 676, 679, 689, 701, 712, 720, 743, 774, 794, 795, 804, 807]}, "dispersion_cm-1": {"(ζ, 0, 0)": {"ζ = 0": [0, 0, 0, 32, 36, 58, 60, 72, 77, 87, 95, 106, 106, 108, 114, 135, 136, 139, 153, 157, 158, 162, 194, 195, 205, 208, 211, 217, 232, 252, 252, 259, 266, 270, 311, 329, 331, 354, 359, 363, 382, 392, 416, 418, 448, 484, 542, 565, 653, 663, 671, 700, 700, 700, 723, 760, 802, 805, 810, 818], "ζ = 1/2*": [49, 52, 57, 60, 62, 66, 92, 94, 98, 98, 121, 121, 126, 127, 133, 138, 139, 149, 156, 156, 172, 181, 199, 202, 210, 215, 219, 223, 225, 228, 244, 255, 277, 279, 315, 316, 334, 343, 371, 383, 387, 398, 427, 429, 452, 457, 526, 527, 678, 682, 690, 701, 711, 721, 747, 765, 790, 796, 802, 811], "ζ = 1": [38, 38, 55, 59, 68, 71, 81, 87, 91, 91, 115, 118, 125, 132, 134, 136, 137, 141, 152, 163, 183, 186, 187, 193, 196, 203, 208, 215, 220, 228, 240, 265, 315, 317, 318, 320, 340, 342, 359, 364, 376, 376, 430, 445, 451, 469, 520, 524, 656, 657, 671, 672, 725, 754, 765, 774, 795, 799, 802, 815]}, "(0, ζ, 0)": {"ζ = 0": [0, 0, 0, 32, 36, 47, 58, 60, 79, 95, 96, 105, 106, 111, 114, 123, 135, 139, 153, 157, 158, 162, 195, 198, 205, 208, 208, 211, 229, 232, 254, 259, 270, 306, 311, 322, 331, 337, 359, 361, 382, 392, 416, 433, 448, 485, 542, 566, 653, 655, 670, 671, 700, 700, 716, 783, 802, 810, 811, 820], "ζ = 1/2*": [30, 34, 37, 54, 67, 71, 72, 80, 82, 94, 105, 109, 110, 118, 124, 129, 145, 149, 159, 167, 170, 173, 173, 175, 203, 208, 209, 215, 231, 234, 244, 265, 295, 307, 313, 320, 335, 341, 356, 364, 378, 387, 424, 441, 447, 475, 531, 543, 655, 656, 670, 672, 713, 732, 737, 781, 799, 803, 812, 814], "ζ = 1": [38, 38, 55, 59, 68, 71, 81, 87, 91, 91, 115, 118, 125, 132, 134, 136, 137, 141, 152, 163, 183, 186, 187, 193, 196, 203, 208, 215, 220, 228, 240, 265, 315, 317, 318, 320, 340, 342, 359, 364, 376, 376, 430, 445, 451, 469, 520, 524, 656, 657, 671, 672, 725, 754, 765, 774, 795, 799, 802, 815]}, "(0, 0, ζ)": {"ζ = 0": [0, 0, 0, 32, 37, 47, 60, 61, 77, 87, 105, 106, 108, 114, 123, 130, 135, 139, 153, 157, 158, 162, 194, 195, 205, 208, 208, 211, 229, 232, 252, 259, 266, 279, 311, 322, 329, 331, 359, 361, 382, 392, 418, 418, 479, 484, 562, 565, 653, 655, 670, 671, 700, 700, 713, 723, 805, 810, 818, 818], "ζ = 1/4*": [11, 13, 26, 30, 32, 48, 57, 66, 69, 81, 106, 108, 113, 116, 121, 130, 135, 137, 154, 157, 158, 161, 194, 195, 206, 208, 208, 211, 230, 232, 254, 259, 267, 276, 313, 321, 329, 331, 359, 360, 384, 391, 418, 418, 480, 483, 563, 565, 654, 654, 670, 671, 700, 700, 714, 721, 806, 809, 818, 818], "ζ = 1/2": [22, 22, 24, 24, 50, 50, 52, 52, 74, 74, 109, 109, 116, 116, 126, 126, 135, 135, 155, 155, 159, 159, 194, 194, 208, 208, 209, 209, 231, 231, 258, 258, 271, 271, 317, 317, 330, 330, 359, 359, 388, 388, 418, 418, 482, 482, 565, 565, 654, 654, 670, 670, 700, 700, 718, 718, 808, 808, 818, 818]}}, "density_of_states": {"bin_width_cm-1": 50, "percent_of_modes": [4, 12, 14, 10, 12, 5, 7, 7, 4, 3, 3, 0, 0, 7, 5, 5, 4]}, "mean_frequency_cm-1": 328, "mean_frequency_by_element_cm-1": {"Pb": 67, "Ni": 207, "Se": 256, "O": 415}, "debye_temperature_of_the_mean_frequency_K": 628, "widest_gap_cm-1": 87, "branch_groups": [{"branches": 42, "range_cm-1": [0, 398], "kinetic_energy_percent": {"O": 49, "Se": 22, "Pb": 14, "Ni": 14}}, {"branches": 4, "range_cm-1": [416, 485], "kinetic_energy_percent": {"O": 85, "Se": 13}}, {"branches": 2, "range_cm-1": [520, 566], "kinetic_energy_percent": {"O": 83, "Se": 14}}, {"branches": 12, "range_cm-1": [653, 820], "kinetic_energy_percent": {"O": 85, "Se": 15}}], "zero_point_energy_meV_per_atom": 60.9, "vibrational_free_energy_meV_per_atom": {"50 K": 60, "100 K": 58, "200 K": 44, "298 K": 23, "600 K": -80, "1000 K": -271}, "vibrational_entropy_J_per_K_mol_atoms": {"50 K": 2.9, "100 K": 8.1, "200 K": 17.3, "298 K": 24.5, "600 K": 39.6, "1000 K": 51.8}, "isochoric_heat_capacity_J_per_K_mol_atoms": {"50 K": 4.9, "100 K": 10.3, "200 K": 16.4, "298 K": 19.6, "600 K": 23.2, "1000 K": 24.3}, "isochoric_specific_heat_at_298_K_J_per_g_K": 0.377, "mean_on_site_force_constant_N_per_m": {"Pb": 76, "Ni": 175, "Se": 535, "O": 214}, "rms_displacement_along_one_axis_at_298_K_Å": {"Pb": 0.112, "Ni": 0.085, "Se": 0.087, "O": 0.11}, "rms_displacement_along_one_axis_at_0_K_Å": {"Pb": 0.038, "Ni": 0.042, "Se": 0.039, "O": 0.063}, "rms_displacement_by_axis_at_298_K_Å": {"Pb": {"a": 0.127, "b": 0.101, "c": 0.105}, "Ni": {"a": 0.077, "b": 0.088, "c": 0.091}, "Se": {"a": 0.083, "b": 0.092, "c": 0.085}, "O": {"a": 0.107, "b": 0.114, "c": 0.109}}}, "structure": {"cell": {"a": 5.479, "b": 9.211, "c": 11.519}, "sites": [["Pb", "4a", 0, 0.1727, 0], ["Ni", "4a", 0, 0.1665, 0.3164], ["Se", "4a", 0, 0.1693, 0.6607], ["Se", "4a", 0, 0.4864, 0.853], ["O", "4a", 0, 0.0633, 0.7814], ["O", "4a", 0, 0.35, 0.4208], ["O", "8b", 0.2286, 0.3962, 0.9266], ["O", "8b", 0.2477, 0.2791, 0.6849]], "relaxed_in": "r²SCAN+U (U = 2.4 eV on Ni)", "starting_structure": "a measured one from the Crystallography Open Database"}, "ground_state": {"method": "r²SCAN+U", "program": "dft", "energy_above_hull_meV_per_atom": 6, "magnetic_order": "antiferromagnetic"}, "notes_on_the_results": {"notes": ["For the interpolation, each force constant, apart from the dipoles' part, which is summed by Ewald's method, is shared among its pair's periodic images, with weights that fall as the seventh power of their distance, and the shares are then adjusted to meet Born and Huang's conditions of rotational invariance and zero stress. That leaves the modes at the superlattice's own wavevectors as they were calculated.", "The zone's boundary is listed only where a wave doubles the cell. The softest mode there has 36% of its kinetic energy on Pb, 32% on Se, 20% on O and 13% on Ni, and moves the atoms mostly along b.", "The forces are those of its calculated antiferromagnetic order at 0 K.", "The dispersion's lines are in the reciprocal axes of the conventional cell, and run from Γ up to the wave that doubles the primitive cell. A point with * is interpolated, which is least sure for the lowest branches, and can make a real mode imaginary, or an imaginary one real. At ζ = 0 the longitudinal modes have their shift for that direction. The moments make some equivalent directions unlike. Each line is only one of those, and its indices don't say which.", "The remaining notes are on the crystal's structure and ground state.", "The crystal lies 6 meV per atom above another structure of this formula, a measured one (COD 4342415) in space group Pnma.", "The ground state's band edges weren't searched for again with spin–orbit coupling, so its gap with that may be too wide."]}, "run_times": {"this_property": ["r²SCAN+U single point, 271 runs (spin-polarised): from 34 s (40 atoms, 32 k-points) to 2.8 min (80 atoms, 16 k-points) on 16 vCPUs, summing to 6.5 h.", "PBEsol+U single point (40 atoms, 16 k-points, spin-polarised): 35 s on 4 vCPUs (AMD EPYC).", "PBEsol+U single point (40 atoms, 64 k-points, spin-polarised): 37 s on 16 vCPUs (AMD EPYC).", "PBEsol+U relaxation (40 atoms, 16 k-points, spin-polarised, 7 steps): 41 s on 16 vCPUs (AMD EPYC).", "PBEsol+U single point with band energies, 3 runs (40 atoms, 64 k-points, spin-polarised): from 83 s (bands at 34 k-points) to 95 s (bands at 49 k-points) on 16 vCPUs (AMD EPYC), summing to 4.5 min.", "PBEsol+U DFPT permittivity and Born charges with their ground state (40 atoms, 16 k-points, further k-points of its own for the field's response, spin-polarised): 3.0 min on 16 vCPUs (AMD EPYC).", "phonopy, phonon spectrum and thermal properties from given force constants (20 atoms): 6 s on 4 vCPUs (AMD EPYC).", "phonopy, phonon spectrum and thermal properties from given force constants (20 atoms): 32 s on 1 vCPU (Intel Xeon).", "phonopy, phonon density of states from given force constants (20 atoms): 10 s on 1 vCPU (Intel Xeon).", "phonopy, phonon dispersion from given force constants (20 atoms): 1 s on 1 vCPU (Intel Xeon).", "Together these used 106 vCPU-hours."]}}